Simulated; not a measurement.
{"material": "amorphous SiO₂/largely crystalline HfO₂ with an oxide layer of 50% In and 50% La, at 10.9×10¹⁴ cations/cm²", "family": "thinner and thicker dipole layers between amorphous silica and largely crystalline hafnia", "design": {"dopant": "In", "codopant": "La", "share": 50, "cations": 12}, "added_cations_1e14_per_cm2": {"In": 5.44, "La": 5.44}, "method": "Learned potentials made this structure. NEP89 quenched the two films, and PET-MAD relaxed them, and then, with every mass set to 25 u, melted the middle of the stack at 5000 K, held it at 3200 K for 4.5 ps, cooled it to 1400 K in 9 ps and then to 100 K, and relaxed it. r²SCAN at 500 eV (PAW, Γ point, dipole correction) then relaxed it for up to 12 steps, towards 0.12 eV/Å. Atoms tagged 0 stayed where the potentials put them, and those tagged 2 moved as one body. The undoped stacks' and crystalline oxides' values were calculated beforehand in the DFT code, with the same PAW files. A threshold shift is the vacuum step of a blank, which is the same stack with a layer of HfO₂, less this stack's. The blank's layer has as many cations as this one. What HSE06 adds to the blank is taken from a blank with eight. No cell was tested for whether bonds still join the silica to the hafnia.", "check_against_measurements": "At this dose the method failed its check. With La, Al and Y, mean shifts from the blank were 0.37 V off, where predicting no shift gives 0.29, though the three came out in the measured order. From the stack with no layer, which wasn't the check's zero, they were 0.20 V off. The measured values were interpolated or scaled from other doses, and the other elements and quantities are unchecked at this one. No measured shift was compared for In. Measured with La alone, in other stacks: −55 mV for each 10¹⁴/cm² (Suarez-Segovia et al., IEEE Electron Device Letters), and −0.35 V from a cap of unknown dose (Sato et al., VLSI Symposium 2008).", "limits": "There is no silicon channel, gate metal or fixed charge, and the layer was put at the interface by hand. The potentials have no explicit long-range electrostatics. PET-MAD's energies favour large dipoles more than r²SCAN's do, so it probably exaggerates differences between layers. The slab's free faces can set its gap. The melt's height is fixed by an assumed volume for each oxide, which the added thickness mostly repeats.", "note": "This is one small glass. Its step scatters from glass to glass by 0.6 to 1.2 V, depending on the layer, so only the mean of many is a prediction. A state's shares are as the DFT code divides it among the atoms, and another division would give other shares.", "zero_of_the_shifts": "The blank only adds HfO₂ to HfO₂, which should shift nothing, yet its vacuum step lies 0.41 ± 0.05 V from that of the stack with no layer, for an unknown cause. So the zero of these shifts is unsure by about that much, and those from the blank were mostly more negative than the measured ones.", "threshold_shift_of_all_cells_V": {"mean": -0.712, "standard_error": 0.066, "cells": 126, "mean_from_the_stack_with_no_layer": -0.309}, "r2SCAN": {"vacuum_step_hafnia_less_silica_eV": -1.379, "slab_gap_eV": 3.321, "highest_filled_state_shares": {"Si": 0.05, "O": 0.95, "Hf": 0.0, "La": 0.0, "In": 0.0}, "lowest_empty_state_shares": {"Si": 0.03, "O": 0.59, "Hf": 0.05, "La": 0.06, "In": 0.28}, "threshold_shift_V": -0.443, "largest_force_left_eV_per_angstrom": 0.101, "dopants": {"In": {"effective_coordination_number": 4.77, "oxygen_bond_angstrom": 2.13, "share_of_its_oxygens_on_Si": 0.33, "share_of_its_oxygens_on_Hf": 0.38}, "La": {"effective_coordination_number": 5.46, "oxygen_bond_angstrom": 2.418, "share_of_its_oxygens_on_Si": 0.36, "share_of_its_oxygens_on_Hf": 0.4}}, "Si_O_Si_bridges": 44, "oxygens_on_one_Si": 9, "O_O_bonds": 0}, "structure_from_the_learned_potentials": {"cell_angstrom": [10.5, 10.5, 31.0], "elements": "Si Si Si O O O O O Si O O O O O O O O O Si O Si O O O Si O O O O O Si O Si O O Si Si O Si Si Si O O O Si O O O Si O O Si O Si Si O O O O O O O O Si O O O Si Si O Si Si Hf O O Hf Hf O Hf O O O O O O Hf O Hf O Hf Hf O O Hf Hf O O O O Hf O O Hf O O O O Hf Hf Hf O Hf O O O O O Hf O O O O O Hf O Hf Hf O Hf O O O Hf O Hf O O O O O Hf O O O O O La O La In O O O O In In La In In O O O O O O O La O In O O La La O", "tags": "101000110010010110110100101010110101100011110110011011010001100101011000122122212221121222221212122211121121112211112121112121221111222221211121111111111111111111111111111111", "positions_angstrom": [[5.745, 9.368, 11.0], [5.356, 6.507, 6.1], [5.559, 1.55, 9.42], [4.18, 5.397, 5.939], [1.628, 4.806, 5.867], [1.114, 8.47, 8.034], [4.874, 2.384, 10.622], [5.612, 4.116, 12.494], [8.049, 5.33, 6.312], [6.78, 2.412, 8.764], [2.861, 7.497, 12.343], [6.089, 2.103, 6.248], [2.906, 4.525, 8.163], [3.082, 3.421, 12.273], [0.042, 10.028, 6.235], [7.941, 3.4, 11.428], [8.397, 3.697, 19.534], [6.75, 5.894, 5.506], [3.067, 5.547, 9.418], [4.357, 9.627, 11.822], [1.043, 8.726, 6.442], [5.523, 8.084, 9.994], [2.514, 9.02, 5.882], [9.442, 9.755, 8.568], [0.492, 1.215, 9.755], [4.476, 9.098, 7.786], [6.047, 0.157, 10.061], [7.927, 3.803, 6.82], [2.455, 9.675, 13.737], [8.487, 1.21, 7.017], [9.432, 3.54, 10.832], [1.71, 2.002, 10.555], [0.017, 8.71, 9.192], [0.438, 6.464, 12.692], [3.513, 2.834, 6.226], [1.584, 2.654, 12.025], [2.056, 0.618, 14.432], [0.571, 7.324, 5.781], [4.574, 1.642, 6.599], [4.758, 7.742, 8.62], [6.982, 2.104, 14.819], [0.586, 10.179, 10.15], [6.92, 8.99, 12.03], [8.455, 8.011, 14.241], [0.358, 5.767, 6.22], [9.675, 2.106, 10.174], [0.736, 7.958, 10.645], [5.62, 6.753, 7.682], [9.351, 6.058, 8.746], [1.914, 5.672, 10.549], [9.338, 4.917, 9.936], [4.083, 9.208, 6.205], [4.309, 4.944, 10.319], [1.517, 6.916, 11.575], [9.804, 0.37, 7.439], [9.322, 7.506, 9.436], [4.896, 7.964, 5.481], [0.142, 5.61, 7.841], [4.504, 1.344, 8.204], [1.159, 0.086, 15.694], [0.202, 3.608, 11.977], [0.369, 1.413, 8.144], [4.37, 0.25, 5.781], [4.486, 3.734, 11.368], [9.456, 5.36, 5.485], [4.702, 8.409, 14.184], [3.315, 7.041, 8.786], [3.645, 8.778, 13.013], [7.264, 4.153, 12.687], [8.207, 6.273, 7.632], [3.06, 4.377, 6.54], [7.349, 2.369, 7.228], [6.309, 7.807, 20.384], [9.82, 5.27, 25.463], [6.324, 8.077, 25.519], [8.059, 10.286, 21.44], [1.074, 9.228, 25.088], [9.822, 0.02, 25.464], [8.071, 3.978, 25.092], [4.752, 6.537, 19.795], [1.072, 7.759, 23.697], [1.07, 5.234, 23.505], [2.821, 5.271, 25.459], [2.732, 3.884, 21.732], [6.357, 0.797, 18.432], [2.822, 1.395, 23.989], [4.505, 1.486, 19.976], [8.074, 9.228, 25.092], [6.319, 2.828, 25.519], [6.321, 1.392, 23.994], [1.071, 3.979, 25.087], [8.07, 2.507, 23.706], [6.267, 3.947, 21.184], [2.823, 6.645, 23.989], [8.085, 5.017, 21.308], [4.58, 10.484, 23.506], [7.952, 6.467, 19.821], [2.823, 8.081, 25.514], [4.577, 5.235, 23.507], [4.572, 3.978, 25.089], [3.903, 4.139, 19.522], [2.83, 6.423, 21.688], [1.122, 10.317, 21.496], [8.073, 7.758, 23.703], [9.994, 9.167, 21.111], [7.236, 9.052, 16.453], [8.071, 5.231, 23.509], [2.947, 7.792, 19.54], [9.624, 7.688, 19.785], [2.763, 2.558, 20.185], [4.574, 7.759, 23.701], [9.82, 1.392, 23.992], [2.666, 9.143, 21.146], [9.803, 3.877, 21.644], [6.292, 9.151, 21.831], [7.852, 9.04, 19.777], [8.071, 10.482, 23.509], [6.48, 2.312, 19.89], [6.321, 5.269, 25.466], [0.174, 6.708, 15.865], [6.335, 6.395, 21.88], [1.017, 6.731, 19.761], [1.07, 10.484, 23.505], [9.89, 2.404, 20.218], [9.825, 8.08, 25.515], [4.569, 10.384, 21.325], [4.576, 9.228, 25.09], [1.07, 2.507, 23.698], [1.051, 5.21, 21.338], [2.856, 1.124, 21.884], [6.304, 1.126, 21.795], [9.78, 6.409, 21.752], [6.323, 6.642, 23.993], [4.572, 2.509, 23.7], [9.821, 6.643, 23.991], [6.322, 0.018, 25.468], [2.823, 0.021, 25.458], [9.859, 1.114, 21.914], [2.82, 2.831, 25.513], [8.177, 1.27, 20.15], [4.441, 5.076, 21.298], [9.705, 8.404, 17.925], [9.822, 2.83, 25.516], [2.083, 9.231, 18.274], [7.541, 5.683, 16.729], [4.734, 9.017, 19.761], [5.269, 5.499, 17.645], [5.564, 2.854, 15.111], [8.861, 7.556, 12.055], [8.657, 7.433, 16.306], [7.741, 1.947, 16.247], [2.499, 2.158, 18.02], [3.02, 6.778, 17.683], [0.999, 3.807, 19.739], [1.134, 0.586, 17.806], [8.234, 3.746, 17.349], [4.707, 1.768, 17.17], [8.098, 10.481, 17.714], [3.636, 3.495, 14.604], [3.869, 4.13, 16.602], [3.31, 1.434, 15.011], [1.392, 1.612, 13.266], [7.8, 3.271, 13.963], [7.95, 5.582, 12.836], [10.136, 3.975, 16.619], [6.186, 3.435, 18.164], [10.2, 4.878, 14.416], [6.776, 0.71, 14.085], [6.699, 9.184, 14.333], [9.734, 1.221, 18.178], [1.123, 1.166, 20.012], [1.811, 8.134, 16.17], [1.695, 4.533, 17.434], [1.842, 4.417, 14.79]]}, "structure_after_r2SCAN": {"cell_angstrom": [10.5, 10.5, 31.0], "elements": "Si Si Si O O O O O Si O O O O O O O O O Si O Si O O O Si O O O O O Si O Si O O Si Si O Si Si Si O O O Si O O O Si O O Si O Si Si O O O O O O O O Si O O O Si Si O Si Si Hf O O Hf Hf O Hf O O O O O O Hf O Hf O Hf Hf O O Hf Hf O O O O Hf O O Hf O O O O Hf Hf Hf O Hf O O O O O Hf O O O O O Hf O Hf Hf O Hf O O O Hf O Hf O O O O O Hf O O O O O La O La In O O O O In In La In In O O O O O O O La O In O O La La O", "tags": "101000110010010110110100101010110101100011110110011011010001100101011000122122212221121222221212122211121121112211112121112121221111222221211121111111111111111111111111111111", "positions_angstrom": [[5.619, 9.41, 10.984], [5.356, 6.507, 6.1], [5.543, 1.576, 9.416], [4.18, 5.397, 5.939], [1.628, 4.806, 5.867], [1.114, 8.47, 8.034], [4.855, 2.428, 10.604], [5.532, 4.257, 12.41], [8.049, 5.33, 6.312], [6.78, 2.412, 8.764], [2.784, 7.524, 12.362], [6.089, 2.103, 6.248], [2.906, 4.525, 8.163], [3.012, 3.508, 12.166], [0.042, 10.028, 6.235], [7.869, 3.438, 11.424], [8.086, 4.17, 19.304], [6.75, 5.894, 5.506], [3.031, 5.566, 9.398], [4.202, 9.676, 11.752], [1.043, 8.726, 6.442], [5.48, 8.098, 10.007], [2.514, 9.02, 5.882], [9.442, 9.755, 8.568], [0.442, 1.242, 9.751], [4.476, 9.098, 7.786], [5.999, 0.18, 10.058], [7.927, 3.803, 6.82], [2.308, 9.74, 13.714], [8.487, 1.21, 7.017], [9.341, 3.54, 10.78], [1.654, 2.114, 10.444], [0.017, 8.71, 9.192], [0.327, 6.56, 12.618], [3.513, 2.834, 6.226], [1.506, 2.762, 11.909], [1.89, 0.734, 14.296], [0.571, 7.324, 5.781], [4.574, 1.642, 6.599], [4.758, 7.742, 8.62], [6.774, 2.291, 14.669], [0.523, 10.22, 10.189], [6.786, 9.08, 12.034], [8.395, 8.282, 14.178], [0.358, 5.767, 6.22], [9.588, 2.088, 10.162], [0.79, 7.999, 10.573], [5.62, 6.753, 7.682], [9.351, 6.058, 8.746], [1.884, 5.681, 10.544], [9.257, 4.879, 9.859], [4.083, 9.208, 6.205], [4.302, 4.998, 10.255], [1.473, 6.945, 11.546], [9.804, 0.37, 7.439], [9.33, 7.5, 9.445], [4.896, 7.964, 5.481], [0.142, 5.61, 7.841], [4.504, 1.344, 8.204], [0.845, 0.376, 15.491], [0.118, 3.686, 11.884], [0.369, 1.413, 8.144], [4.37, 0.25, 5.781], [4.441, 3.795, 11.298], [9.456, 5.36, 5.485], [4.626, 8.546, 14.12], [3.315, 7.041, 8.786], [3.522, 8.852, 12.99], [7.163, 4.324, 12.58], [8.207, 6.273, 7.632], [3.06, 4.377, 6.54], [7.349, 2.369, 7.228], [6.053, 8.305, 20.087], [9.539, 5.793, 25.18], [6.042, 8.6, 25.236], [7.81, 10.769, 21.171], [0.792, 9.751, 24.805], [9.541, 0.543, 25.182], [7.79, 4.5, 24.809], [4.52, 7.013, 19.511], [0.791, 8.281, 23.414], [0.789, 5.757, 23.222], [2.539, 5.793, 25.176], [2.456, 4.401, 21.473], [6.071, 1.152, 18.332], [2.541, 1.918, 23.706], [4.204, 1.978, 19.711], [7.793, 9.75, 24.809], [6.038, 3.35, 25.237], [6.04, 1.914, 23.711], [0.79, 4.501, 24.804], [7.788, 3.03, 23.423], [5.976, 4.45, 20.938], [2.541, 7.167, 23.706], [7.798, 5.51, 21.032], [4.299, 11.006, 23.224], [7.7, 6.948, 19.54], [2.542, 8.603, 25.232], [4.296, 5.758, 23.224], [4.291, 4.501, 24.806], [3.629, 4.628, 19.256], [2.577, 6.945, 21.39], [0.867, 10.814, 21.218], [7.791, 8.28, 23.42], [9.73, 9.667, 20.868], [7.015, 9.306, 16.341], [7.79, 5.754, 23.226], [2.69, 8.238, 19.356], [9.385, 8.145, 19.581], [2.479, 3.058, 19.937], [4.293, 8.282, 23.418], [9.538, 1.915, 23.709], [2.426, 9.642, 20.951], [9.528, 4.387, 21.38], [6.042, 9.658, 21.524], [7.641, 9.516, 19.485], [7.79, 11.005, 23.226], [6.191, 2.782, 19.679], [6.04, 5.791, 25.183], [-0.073, 6.738, 15.82], [6.065, 6.915, 21.594], [0.746, 7.202, 19.557], [0.789, 11.006, 23.222], [9.614, 2.894, 19.964], [9.544, 8.603, 25.232], [4.289, 10.868, 21.053], [4.294, 9.751, 24.807], [0.788, 3.03, 23.415], [0.775, 5.694, 21.07], [2.573, 1.64, 21.612], [6.005, 1.628, 21.539], [9.487, 6.921, 21.475], [6.042, 7.165, 23.71], [4.291, 3.032, 23.417], [9.54, 7.166, 23.708], [6.041, 0.541, 25.185], [2.542, 0.544, 25.175], [9.607, 1.622, 21.643], [2.539, 3.353, 25.23], [7.897, 1.784, 19.947], [4.176, 5.576, 21.021], [9.596, 8.692, 17.648], [9.541, 3.353, 25.234], [1.78, 9.698, 18.164], [7.228, 5.982, 16.506], [4.449, 9.49, 19.51], [4.946, 5.91, 17.364], [5.324, 2.971, 14.921], [8.815, 7.796, 12.026], [8.429, 7.643, 16.193], [7.461, 2.147, 16.13], [2.221, 2.597, 17.778], [2.7, 7.21, 17.504], [0.721, 4.297, 19.48], [0.85, 1.042, 17.555], [7.908, 4.058, 17.121], [4.433, 2.074, 17.034], [7.792, 10.856, 17.511], [3.409, 3.621, 14.428], [3.606, 4.53, 16.286], [3.13, 1.538, 14.916], [1.3, 1.65, 13.065], [7.624, 3.529, 13.942], [7.855, 5.756, 12.644], [9.834, 4.104, 16.463], [5.887, 3.804, 17.908], [9.954, 4.96, 14.251], [6.719, 0.924, 13.867], [6.57, 9.41, 14.229], [9.441, 1.541, 18.018], [0.852, 1.672, 19.754], [1.278, 8.48, 16.16], [1.387, 4.906, 17.15], [1.516, 4.312, 14.56]]}, "run_times": ["melt and quench of 2 cells with the learned potential PET-MAD, 64 runs (174 atoms): 2,218 to 4,965 s each on 4 vCPUs (AMD EPYC, Intel Xeon).", "r²SCAN relaxation, 128 runs (174 atoms): 149 to 1,180 s each on 16 vCPUs (AMD EPYC, Intel Xeon).", "HSE06 single point, 4 runs (174 atoms): 470 to 795 s each on 16 vCPUs (AMD EPYC, Intel Xeon)."]}